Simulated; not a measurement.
{"formula": "CsRbIn2Br8", "space_group": "I-4", "property": "band gap", "method": {"name": "HSE06, without phonons or spin–orbit coupling, but for the values that name the coupling", "program": "dft"}, "structure": {"cell": {"a": 7.43, "c": 16.651}, "sites": [["Cs", "2a", 0, 0, 0], ["Rb", "2c", 0, 0.5, 0.25], ["In", "2b", 0, 0, 0.5], ["In", "2d", 0, 0.5, 0.75], ["Br", "8g", 0.1468, 0.2379, 0.4136], ["Br", "8g", 0.1583, 0.7366, 0.8328]], "relaxed_in": "r²SCAN+rVV10", "starting_structure": "a calculated one from the Alexandria database"}, "values": {"band_gap_eV": 4.11, "gap_type": "direct", "valence_top_at": "Γ", "conduction_bottom_at": "Γ", "least_direct_gap_eV": 4.11, "band_gap_with_spin_orbit_eV": 4.02}, "ground_state": {"method": "r²SCAN+rVV10", "program": "dft", "energy_above_hull_meV_per_atom": 37, "band_gap_eV": 3.39, "magnetic_order": "none"}, "notes_on_the_results": {"notes": ["The gap with spin–orbit coupling is HSE06's, less the 0.09 eV that the coupling takes from the gap in r²SCAN on this structure."], "on_the_method": {"known_error": "In our tests on ten ionic halides to which it gave 4 to 6 eV, HSE06 was 1.1 to 2.6 eV narrower than the measured band gap."}}, "run_times": {"this_property": ["HSE06 single point with band energies (12 atoms, 16 k-points, bands at 3 k-points): 15 s on 16 vCPUs (AMD EPYC).", "r²SCAN single point, 2 runs (12 atoms): 15 s (3×3×3 k-mesh) and 27 s (75 k-points) on 4 vCPUs (Intel Xeon).", "r²SCAN single point with band energies, 2 runs (12 atoms, 3×3×3 k-mesh): 17 s (bands at 3 k-points) and 30 s (bands at 24 k-points) on 4 vCPUs (Intel Xeon).", "r²SCAN+SOC single point with band energies (12 atoms, 3×3×3 k-mesh, with a search for the band edges over many further k-points): 43 s on 16 vCPUs (Intel Xeon).", "Together these used 21 vCPU-minutes.", "Of these, the runs added for a study of the band edges with spin–orbit coupling (methods run: r²SCAN, r²SCAN+SOC) used 17 vCPU-minutes.", "A calculation may also rest on runs that weren't added for it."]}}